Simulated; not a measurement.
{"formula": "Cs3RbOs2O8", "space_group": "P-3m1", "property": "relaxed structure and formation energy", "method": {"name": "r²SCAN", "program": "dft", "known_error": "On oxides and halides in our tests, it missed measured formation enthalpies by 0.07 eV per atom and volumes by 1% on average. Its competing phases and elements may have used any of our builds. Put on one zero, their energies agreed within 0.13 meV per atom in nine of ten, but about one magnetic run in fifty ended in another state."}, "notes": ["A learned potential took the relaxation's first steps, and DFT finished it. No distortion of lower symmetry was looked for, except any that an order of spins or orbitals brings, so the crystal may be unstable against one.", "The values with spin–orbit coupling rest on a further run, with no atom moved and the spins started along c. All the others leave it out.", "The hull is built from a list of measured and predicted phases of these elements, in the same method. Most of those were relaxed by a learned potential and then loosely by DFT, which in a few left the potential's cell as it was.", "In our tests the cohesive energies of 22 transition metals missed by 0.4 eV per atom on average, and a compound carries its elements' errors in proportion.", "A label such as Cs1 counts that element's sites, in the structure's order.", "The formation energy is relative to bcc Cs, bcc Rb, hcp Os and O₂ molecules.", "Our list of phases has no other structure of this formula, so none was compared.", "Its gap is called direct or indirect in the zone of the magnetic cell, which is twice as large as the crystal's primitive cell and folds its bands.", "With spin–orbit coupling a gap in r²SCAN is usually too narrow, so it needn't be nearer the real one than the gap without.", "The magnetic orders were compared without spin–orbit coupling, which is strong on Os, and can change which is lowest.", "r²SCAN can choose the wrong magnetic order, or give one to a crystal that really has none."], "caution": "Some of these results are doubtful; see the notes after them.", "structure": {"cell": {"a": 6.521, "c": 8.503}, "sites": [["Cs", "1a", 0, 0, 0], ["Cs", "2d", "1/3", "2/3", 0.3429], ["Rb", "1b", 0, 0, 0.5], ["Os", "2d", "1/3", "2/3", 0.7967], ["O", "2d", "1/3", "2/3", 1.0046], ["O", "6i", 0.187, 0.813, 0.7123]], "relaxed_in": "r²SCAN", "before_relaxation": {"source": "a calculated one from the Alexandria database", "space_group": "P-3m1", "cell": {"a": 6.677, "c": 8.645}, "sites": [["Cs", "1a", 0, 0, 0], ["Cs", "2d", "1/3", "2/3", 0.3334], ["Rb", "1b", 0, 0, 0.5], ["Os", "2d", "1/3", "2/3", 0.7917], ["O", "2d", "1/3", "2/3", 0.9987], ["O", "6i", 0.1878, 0.8122, 0.7098]]}}, "values": {"formation_energy_eV_per_atom": -1.521, "energy_above_hull_meV_per_atom": 27, "cohesive_energy_eV_per_atom": 4.5, "band_gap_eV": 1.33, "gap_is_direct": false, "least_direct_gap_eV": 1.35, "density_g_per_cm3": 5.26, "volume_Å3_per_atom": 22.37, "magnetic_order": "antiferromagnetic", "kind_of_order_is_decided_in_this_method": true, "net_moment_μB_per_formula_unit": 0.0, "formation_energy_with_spin_orbit_eV_per_atom": -1.522, "band_gap_with_spin_orbit_eV": 1.2, "dimensions_of_bonding": 3, "is_polar": false, "nearest_neighbours_Å": {"Os–O": 1.77, "Rb–O": 2.78, "Cs–O": 2.88}, "neighbours": {"Cs1": "12 O (6 at 3.23 and 6 at 3.76 Å)", "Cs2": "10 O (1 at 2.88, 6 at 3.30 and 3 at 3.55 Å)", "Rb": "6 O at 2.78 Å [RbO₆ octahedron, angles 82 to 98°]", "Os": "4 O (1 at 1.77 and 3 at 1.80 Å) [OsO₄ tetrahedron, angles 105 to 113°]", "O1": "1 Os at 1.77 Å and 4 Cs (1 at 2.88 and 3 at 3.76 Å)", "O2": "1 Os at 1.80 Å, 1 Rb at 2.78 Å and 4 Cs (1 at 3.23, 2 at 3.30 and 1 at 3.55 Å)"}, "shortest_distances_of_other_pairs_Å": {"Cs–Os": 3.86, "Cs–Rb": 3.99}, "lowest_mixture_of_other_formulas": [{"formula": "Cs2OsO4", "space_group": "Pnma", "share_of_atoms": 0.75, "formation_energy_eV_per_atom": -1.543, "structure_is_from": "our own calculations"}, {"formula": "Rb2OsO4", "space_group": "Cmc2_1", "share_of_atoms": 0.25, "formation_energy_eV_per_atom": -1.563, "structure_is_from": "our own calculations"}], "energy_above_that_mixture_meV_per_atom": 27}, "notes_on_the_results": {"notes": ["Without a U, the gap in r²SCAN of a compound with moments on an open d shell can be several times too narrow."]}, "run_times": {"relaxation_and_ground_state": ["The learned potential PET-MAD, first guess at the structure, which DFT may not use (14 atoms): 16 s on 4 vCPUs (AMD EPYC).", "r²SCAN single point, 7 runs: from 8 s (14 atoms, 36 k-points, light settings) to 34 s (28 atoms, 24 k-points, spin-polarised, light settings) on 4 vCPUs (Intel Xeon), summing to 2.1 min.", "r²SCAN single point, 6 runs (spin-polarised): from 5 s (28 atoms, 24 k-points, light settings) to 28 s (28 atoms, 72 k-points) on 16 vCPUs, summing to 85 s.", "r²SCAN relaxation (14 atoms, 36 k-points, spin-polarised, 6 steps): 7 s on 16 vCPUs (AMD EPYC).", "r²SCAN single point with band energies, 3 runs (28 atoms, spin-polarised): from 21 s (12 k-points, bands at 12 k-points) to 46 s (72 k-points, bands at 36 k-points) on 16 vCPUs (Intel Xeon), summing to 1.7 min.", "r²SCAN+SOC single point with band energies, 2 runs (28 atoms, 12 k-points): 47 s (with a search for the band edges over many further k-points) and 94 s (bands at 12 k-points) on 16 vCPUs (Intel Xeon).", "Together these used 1.7 vCPU-hours."]}}